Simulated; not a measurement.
{"series": "H on Si's site in different crystals", "what_changes": "the host, in order of its band gap", "about": "These values are gathered from the members' own records, and the series may have further members that aren't given here. A pair of members is compared in the methods that have both. The methods disagree on it if two put it in opposite orders, each by more than any stated margin, and it's otherwise too close to tell if one is within that margin. Signs are counted likewise. A percentage is null where the mean size is within the margin. Agreement between methods doesn't show that they're right.", "quantities": [{"quantity": "formation energy from the elements at 0 K, with the Fermi level in mid-gap, in eV", "methods_and_checks": ["The guest comes from its element at 0 K, and any atom that it replaces returns to its own, so no compound limits their chemical potentials. The Fermi level is in the middle of HSE06's gap, and each method has its own lowest charge there. The elements have r²SCAN's structures and magnetic orders in each method, but for weak moments and moves worth under 0.05 eV, and any change that r²SCAN found in a larger supercell is added in each. Unless it's noted otherwise, the r²SCAN and rev-vdW-DF2 values are VASP's, shifted by our DFT code's difference from it on single points in r²SCAN. The HSE06 value comes from the same code and supercells as its levels, with no dispersion forces. The rev-vdW-DF2 value comes from single points in VASP on r²SCAN's structures and spins, at each charge within 0.5 eV of the lowest in r²SCAN. HSE06's and rev-vdW-DF2's formation energies haven't been checked against measurements."], "members": [{"member": "RuSi (P2_13)", "r²SCAN": 2.64, "rev-vdW-DF2": 2.55}, {"member": "Si (Fd-3m)", "r²SCAN": 3.36, "HSE06": 3.59, "rev-vdW-DF2": 3.09}], "agreement": {"margin": 0.1, "all methods": {"on_each_member's_sign": {"agree": 2, "disagree": 0}, "on_each_pair's_order": {"agree": 1, "disagree": 0}}, "rev-vdW-DF2 against r²SCAN": {"on_each_member's_sign": {"agree": 2, "disagree": 0}, "on_each_pair's_order": {"agree": 1, "disagree": 0}, "mean_difference": -0.18, "mean_absolute_difference_as_percent_of_the_mean_size": 6.0, "mean_absolute_difference_in_changes_between_members_as_percent_of_their_mean_size": 25.0}}}]}